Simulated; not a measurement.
{"formula": "Mg3In2Sn", "space_group": "Cmmm", "property": "orbital make-up of the electronic states", "method": {"name": "r²SCAN, with Löwdin's projections of the states", "program": "our DFT code", "known_error": "In our tests on 61 crystals, our DFT code and VASP agreed within 0.05 eV on a centre and 1 point on a share nine times in ten, but another choice of orbitals often changes a share by 10 to 60% of itself, and typically moves a centre by 0.1 eV, or by 0.3 for an early metal's d and 0.7 for a metal's p."}, "notes": ["Our DFT code projects the states on free atoms' orbitals, made orthogonal by Löwdin's method, and our own script averages over energy, so counts and shares are approximate.", "A shell's centre is the mean energy of the middle 80% of its filled states, over all its element's atoms, and its marks are the means around their 10% and 90% points. Its count includes its share of the bonds, so a formally empty shell has one too.", "Energies are from the Fermi level, and states are counted down to −17 eV. A shell may have gaps between its marks, so its centre is a mean and needn't be a level. Weight in a distant band can pull a mark far out, and the centre too.", "Densities of states are of both spins, and are converged to about 5%, except beside narrow peaks and in dips. Those at the Fermi level are averaged over about 0.1 eV, so beside a steep edge they take in its tail.", "The rest of the states lies in shells that aren't named, such as most elements' outer s, or in no orbital, as between the atoms. Most metals' empty p shells aren't projected on, so their neighbours' counts and shares take in part of that weight.", "These states are calculated without spin–orbit coupling, which would split In 5p and Sn 5p."], "caution": "The crystal's structure or ground state is in some doubt; see the notes after the results.", "values": {"filled_shells": {"In 5s": {"electrons_per_atom": 1.6, "centre_eV": -5.28, "lower_mark_eV": -8.1, "upper_mark_eV": -1.2}, "In 5p": {"electrons_per_atom": 2.7, "centre_eV": -3.04, "lower_mark_eV": -6.8, "upper_mark_eV": -0.6}, "Sn 5s": {"electrons_per_atom": 1.8, "centre_eV": -7.24, "lower_mark_eV": -9.6, "upper_mark_eV": -2.1}, "Sn 5p": {"electrons_per_atom": 3.4, "centre_eV": -2.98, "lower_mark_eV": -6.4, "upper_mark_eV": -0.7}}, "states_at_the_fermi_level_per_eV_per_atom": 0.36, "mean_states_per_eV_per_atom_in_ranges_from_the_fermi_level": {"−1.5 to 0 eV": 0.36, "−0.3 to 0 eV": 0.35, "0 to 0.3 eV": 0.4, "0 to 1.5 eV": 0.45}, "shares_at_the_fermi_level_percent": {"In 5p": 37, "Sn 5p": 18, "In 5s": 10, "Sn 5s": 3, "the rest": 31}, "states_at_the_fermi_level_per_eV_per_atom_of_its_element": {"In 5s": 0.11, "In 5p": 0.4, "Sn 5s": 0.07, "Sn 5p": 0.4}}, "structure": {"cell": {"a": 5.315, "b": 15.973, "c": 3.298}, "sites": [["Mg", "2a", 0, 0, 0], ["Mg", "4i", 0, 0.3379, 0], ["In", "4j", 0, 0.173, 0.5], ["Sn", "2c", 0.5, 0, 0.5]], "relaxed_in": "r²SCAN", "starting_structure": "a calculated one from the Alexandria database"}, "ground_state": {"method": "r²SCAN", "program": "our DFT code", "energy_above_hull_meV_per_atom": 96, "magnetic_order": "none"}, "notes_on_the_results": {"notes": ["Within 1.5 eV of the Fermi level the density of states, per eV and atom and averaged over about 0.1 eV, is highest (0.48) at +1.35 eV. Within 1.5 eV of the Fermi level it is lowest (0.34) at −0.30 eV.", "The remaining notes are on the crystal's structure and ground state.", "Another structure of this formula, one from Alexandria in space group P4/mmm, lies 27 meV per atom below the crystal."]}, "run_times": {"this_property": ["Our DFT code, r²SCAN single point with density of states (6 atoms, 539 k-points, 3,380-point k-mesh for the density of states): 17 s on 16 vCPUs (AMD EPYC)."]}}